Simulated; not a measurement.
{"formula": "BaNbSbO6", "space_group": "P-31c", "property": "phonon spectrum", "method": {"name": "harmonic phonons by finite displacements in r²SCAN", "program": "The DFT code for the forces and phonopy 4.13 for the interpolation, with our own scripts for the force constants and sums", "known_error": "In our tests of r²SCAN on insulators without moments, the highest optical frequency at Γ, without any longitudinal shift, was typically 1.3% from the measured one (91 crystals) and the entropy at 298 K 1.2% (62), with nine in ten within about 6 and 4%, but one soft polar mode was 30% too low."}, "notes": ["The force constants are from frozen waves at 4 distinct wavevectors, on a superlattice that is at least 10 Å across.", "The LO–TO splitting is from Born charges and ε∞ found by perturbation theory with r²SCAN.", "The sums over the modes are given whether or not the crystal survives to each temperature, and leave out anharmonicity and thermal expansion.", "An instability between the calculated wavevectors could be missed, as could a weak one to a uniform strain.", "The Debye temperature is that of a Debye spectrum with the same mean frequency, and can lie far from the usual one, which rests on the sound waves.", "The dispersion's lines are in the reciprocal axes of the conventional cell, and run from Γ up to the wave that doubles the primitive cell. A point with * is interpolated, which is least sure for the lowest branches, and can make a real mode imaginary. At ζ = 0 the longitudinal modes have their shift for that direction.", "The values leave out spin–orbit coupling.", "The remaining notes are on the crystal's structure and ground state.", "In a wide-gap oxide of Ti, V, Nb, Ta, Mo or W, the gap in r²SCAN is typically 0 to 15% below the measured edge of absorption, by our tests."], "caution": "Some of these results are doubtful; see the notes after them.", "values": {"has_imaginary_modes": null, "highest_frequency_cm-1": 724, "optical_frequencies_at_gamma_cm-1": [57, 57, 73, 73, 82, 88, 90, 90, 105, 120, 139, 165, 165, 180, 180, 225, 236, 240, 258, 288, 288, 292, 292, 309, 309, 311, 311, 439, 439, 448, 448, 490, 490, 502, 502, 515, 515, 520, 520, 551, 562, 565, 626, 626, 634, 634, 651, 652, 672, 715, 716], "frequencies_at_zone_boundary_cm-1": {"M": [13, 47, 52, 62, 72, 77, 89, 97, 99, 112, 116, 123, 171, 175, 177, 178, 206, 210, 222, 229, 231, 239, 246, 250, 271, 272, 320, 322, 349, 357, 450, 454, 474, 480, 490, 492, 503, 510, 531, 533, 547, 551, 575, 575, 609, 611, 631, 633, 647, 647, 679, 680, 718, 723], "A": [35, 35, 35, 35, 58, 58, 85, 85, 85, 85, 107, 107, 143, 143, 173, 173, 173, 173, 230, 230, 252, 252, 290, 290, 290, 290, 310, 310, 310, 310, 444, 444, 444, 444, 495, 495, 495, 495, 518, 518, 518, 518, 564, 564, 630, 630, 630, 630, 652, 652, 672, 672, 716, 716], "L": [44, 44, 54, 54, 68, 68, 92, 92, 111, 111, 118, 118, 172, 172, 178, 178, 208, 208, 224, 224, 237, 237, 248, 248, 271, 271, 321, 321, 353, 353, 452, 452, 477, 477, 491, 491, 511, 511, 533, 533, 542, 542, 574, 574, 612, 612, 633, 633, 647, 647, 679, 679, 720, 720]}, "dispersion_cm-1": {"(ζ, 0, 0)": {"ζ = 0": [0, 0, 0, 57, 57, 73, 73, 82, 88, 90, 101, 105, 120, 139, 165, 166, 180, 180, 225, 236, 241, 258, 288, 292, 292, 306, 309, 311, 311, 338, 439, 448, 448, 488, 490, 490, 502, 502, 515, 520, 520, 551, 562, 565, 624, 626, 634, 634, 651, 652, 672, 701, 715, 716], "ζ = 1/4*": [20, 43, 47, 66, 72, 73, 81, 84, 95, 97, 116, 121, 123, 138, 174, 175, 180, 190, 234, 234, 237, 247, 280, 281, 284, 285, 316, 317, 343, 346, 442, 446, 471, 483, 494, 501, 502, 509, 510, 518, 546, 567, 567, 569, 607, 620, 632, 633, 648, 654, 658, 693, 717, 723], "ζ = 1/2": [13, 47, 52, 62, 72, 77, 89, 97, 99, 112, 116, 123, 171, 175, 177, 178, 206, 210, 222, 229, 231, 239, 246, 250, 271, 272, 320, 322, 349, 357, 450, 454, 474, 480, 490, 492, 503, 510, 531, 533, 547, 551, 575, 575, 609, 611, 631, 633, 647, 647, 679, 680, 718, 723]}, "(ζ, ζ, 0)": {"ζ = 0": [0, 0, 0, 57, 57, 73, 73, 82, 88, 90, 101, 105, 120, 139, 165, 166, 180, 180, 225, 236, 241, 258, 288, 292, 292, 306, 309, 311, 311, 338, 439, 448, 448, 488, 490, 490, 502, 502, 515, 520, 520, 551, 562, 565, 624, 626, 634, 634, 651, 652, 672, 701, 715, 716], "ζ = 1/3*": [52, 52, 63, 63, 98, 98, 98, 101, 105, 105, 118, 120, 179, 180, 181, 181, 190, 190, 210, 210, 231, 231, 273, 273, 282, 282, 292, 298, 356, 362, 459, 463, 468, 468, 488, 492, 521, 521, 524, 538, 538, 546, 566, 566, 613, 613, 634, 634, 647, 648, 681, 681, 718, 718], "ζ = 1/2": [13, 47, 52, 62, 72, 77, 89, 97, 99, 112, 116, 123, 171, 175, 177, 178, 206, 210, 222, 229, 231, 239, 246, 250, 271, 272, 320, 322, 349, 357, 450, 454, 474, 480, 490, 492, 503, 510, 531, 533, 547, 551, 575, 575, 609, 611, 631, 633, 647, 647, 679, 680, 718, 723]}, "(0, 0, ζ)": {"ζ = 0": [0, 0, 0, 57, 57, 73, 73, 88, 90, 90, 105, 109, 139, 144, 165, 165, 180, 180, 230, 236, 241, 258, 288, 288, 292, 292, 309, 309, 311, 311, 439, 439, 448, 448, 490, 490, 502, 502, 515, 515, 520, 520, 562, 565, 626, 626, 634, 634, 651, 652, 672, 673, 715, 716], "ζ = 1/4*": [18, 18, 31, 49, 49, 78, 78, 80, 89, 89, 106, 109, 141, 144, 167, 167, 178, 178, 230, 232, 246, 256, 289, 289, 292, 292, 309, 309, 311, 311, 440, 440, 446, 446, 491, 491, 499, 499, 516, 516, 519, 519, 563, 564, 628, 628, 633, 633, 651, 652, 672, 673, 715, 716], "ζ = 1/2": [35, 35, 35, 35, 58, 58, 85, 85, 85, 85, 107, 107, 143, 143, 173, 173, 173, 173, 230, 230, 252, 252, 290, 290, 290, 290, 310, 310, 310, 310, 444, 444, 444, 444, 495, 495, 495, 495, 518, 518, 518, 518, 564, 564, 630, 630, 630, 630, 652, 652, 672, 672, 716, 716]}}, "density_of_states": {"bin_width_cm-1": 40, "percent_of_modes": [1, 10, 10, 3, 9, 6, 6, 7, 4, 0, 0, 7, 9, 5, 4, 8, 6, 4, 1]}, "mean_frequency_cm-1": 353, "mean_frequency_by_element_cm-1": {"Ba": 86, "Nb": 240, "Sb": 229, "O": 438}, "debye_temperature_of_the_mean_frequency_K": 678, "widest_gap_cm-1": 76, "branch_groups": [{"branches": 30, "range_cm-1": [0, 363], "kinetic_energy_percent": {"O": 46, "Ba": 20, "Nb": 17, "Sb": 17}}, {"branches": 22, "range_cm-1": [439, 701], "kinetic_energy_percent": {"O": 92}}, {"branches": 2, "range_cm-1": [715, 724], "kinetic_energy_percent": {"O": 97}}], "zero_point_energy_meV_per_atom": 65.7, "vibrational_free_energy_meV_per_atom": {"50 K": 65, "100 K": 63, "200 K": 51, "298 K": 32, "600 K": -61, "1000 K": -241}, "vibrational_entropy_J_per_K_mol_atoms": {"50 K": 2.6, "100 K": 6.9, "200 K": 15.0, "298 K": 21.9, "600 K": 36.8, "1000 K": 48.9}, "isochoric_heat_capacity_J_per_K_mol_atoms": {"50 K": 4.3, "100 K": 8.6, "200 K": 15.1, "298 K": 19.0, "600 K": 23.1, "1000 K": 24.2}, "isochoric_specific_heat_at_298_K_J_per_g_K": 0.381, "mean_on_site_force_constant_N_per_m": {"Ba": 76, "Nb": 469, "Sb": 585, "O": 214}, "rms_displacement_along_one_axis_at_298_K_Å": null, "rms_displacement_along_one_axis_at_0_K_Å": null, "rms_displacement_by_axis_at_298_K_Å": null}, "structure": {"cell": {"a": 5.368, "c": 11.401}, "sites": [["Ba", "2b", 0, 0, 0], ["Nb", "2c", "1/3", "2/3", 0.25], ["Sb", "2d", "2/3", "1/3", 0.25], ["O", "12i", 0.0012, 0.393, 0.6523]], "relaxed_in": "r²SCAN", "starting_structure": "a calculated one from the Alexandria database"}, "ground_state": {"method": "r²SCAN", "program": "dft", "energy_above_hull_meV_per_atom": 47, "magnetic_order": "none"}, "notes_on_the_results": {"notes": ["The optical frequencies at Γ are without the shift of the longitudinal modes, which takes none above the highest.", "The zone's boundary is listed only where a wave doubles the cell. The softest mode there has 60% of its kinetic energy on Ba, 19% on Nb and 13% on O, and moves the atoms mostly perpendicular to c. Ba moves furthest.", "A mode at Γ or on the zone's boundary is too soft, beside the calculation's noise, to be sure of its frequency or that it's real, so the displacements are unsettled and may be far off, and the sums at 50 to 200 K are less sure than the rest."]}, "run_times": {"this_property": ["r²SCAN single point (18 atoms, 96 k-points): 16 s on 4 vCPUs (AMD EPYC).", "r²SCAN single point, 47 runs: from 12 s (18 atoms, 96 k-points) to 35 s (36 atoms, 48 k-points) on 16 vCPUs (AMD EPYC), summing to 18 min.", "r²SCAN DFPT permittivity and Born charges with their ground state (18 atoms, 48 k-points, further k-points of its own for the field's response): 18 s on 16 vCPUs (AMD EPYC).", "phonopy, phonon spectrum and thermal properties from given force constants (18 atoms): 9 s on 4 vCPUs (Intel Xeon).", "phonopy, phonon density of states from given force constants (18 atoms): 4 s on 4 vCPUs (Intel Xeon).", "phonopy, phonon dispersion from given force constants (18 atoms): 1 s on 4 vCPUs (Intel Xeon).", "Together these used 5.0 vCPU-hours."]}}